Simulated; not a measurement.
{"formula": "CaMg2Zn3", "space_group": "P6_3/mmc", "property": "orbital make-up of the electronic states", "method": {"name": "r²SCAN, with Löwdin's projections of the states", "program": "our DFT code", "known_error": "In our tests on 61 crystals, our DFT code and VASP agreed within 0.05 eV on a centre and 1 point on a share nine times in ten, but another choice of orbitals often changes a share by 10 to 60% of itself, and typically moves a centre by 0.1 eV, or by 0.3 for an early metal's d and 0.7 for a metal's p."}, "notes": ["Our DFT code projects the states on free atoms' orbitals, made orthogonal by Löwdin's method, and our own script averages over energy, so counts and shares are approximate.", "A shell's centre is the mean energy of the middle 80% of its filled states, over all its element's atoms, and its marks are the means around their 10% and 90% points. Its count includes its share of the bonds, so a formally empty shell has one too.", "In our tests against measurement (in arXiv:1505.05245 and arXiv:2007.11150), r²SCAN put the d states of Zn and Cd 1.6 to 3.2 eV too high.", "Energies are from the Fermi level, and states are counted down to −17 eV. A shell may have gaps between its marks, so its centre is a mean and needn't be a level. Weight in a distant band can pull a mark far out, and the centre too.", "Densities of states are of both spins, and are converged to about 5%, except beside narrow peaks and in dips. Those at the Fermi level are averaged over about 0.1 eV, so beside a steep edge they take in its tail.", "The empty d shell of Ca is projected on for the shares, and not for the counts.", "The d shell of Ca is wide enough to take in part of the neighbours' states, so its weight at the Fermi level can be too high."], "caution": "Some of these results are doubtful; see the notes after them.", "values": {"filled_shells": {"Zn 3d": {"electrons_per_atom": 10.0, "centre_eV": -7.57, "lower_mark_eV": -7.8, "upper_mark_eV": -7.4}}, "states_at_the_fermi_level_per_eV_per_atom": 0.38, "mean_states_per_eV_per_atom_in_ranges_from_the_fermi_level": {"−1.5 to 0 eV": 0.37, "−0.3 to 0 eV": 0.31, "0 to 0.3 eV": 0.43, "0 to 1.5 eV": 0.39}, "shares_at_the_fermi_level_percent": {"Ca 3d": 28, "Zn 3d": 1, "the rest": 71}, "states_at_the_fermi_level_per_eV_per_atom_of_its_element": {"Ca 3d": 0.64, "Zn 3d": 0.005}}, "structure": {"cell": {"a": 4.662, "c": 12.734}, "sites": [["Ca", "2b", 0, 0, 0.25], ["Mg", "4f", "1/3", "2/3", 0.0745], ["Zn", "2a", 0, 0, 0], ["Zn", "4f", "1/3", "2/3", 0.6442]], "relaxed_in": "r²SCAN", "starting_structure": "a calculated one from the Alexandria database"}, "ground_state": {"method": "r²SCAN", "program": "our DFT code", "energy_above_hull_meV_per_atom": 64, "magnetic_order": "none"}, "notes_on_the_results": {"notes": ["Within 1.5 eV of the Fermi level the density of states, per eV and atom and averaged over about 0.1 eV, is highest (0.46) at +0.90 eV. Within 1.5 eV of the Fermi level it is lowest (0.30) at −0.25 eV.", "The rest of the states lies in shells that aren't named, such as most elements' outer s, or in no orbital, as between the atoms. At the Fermi level it is so large that the named shells are a poor description. Most metals' empty p shells aren't projected on, so their neighbours' counts and shares take in part of that weight."]}, "run_times": {"this_property": ["Our DFT code, r²SCAN single point with density of states, 2 runs (12 atoms, 243 k-points, 1,536-point k-mesh for the density of states): 15 to 18 s each on 16 vCPUs (AMD EPYC).", "Of these, the runs added for the analysis of the shells (methods run: r²SCAN) used 4.0 vCPU-minutes.", "Of these, the runs added for the analysis of the Fermi level (methods run: r²SCAN) used 4.8 vCPU-minutes.", "A calculation may also rest on runs that weren't added for it."]}}